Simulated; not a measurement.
{"formula": "GaN", "space_group": "F-43m", "property": "surface energy and band edges", "of": {"face": "(1 1 0)", "termination": "GaN, with GaN at 1.59 Å beneath it as cut"}, "method": {"name": "r²SCAN on a slab, with HSE06 for the band edges that are marked so", "program": "dft", "known_error": "In our tests on ten faces, ionisation energies were on average 0.4 eV off in HSE06 and 0.8 in r²SCAN, and up to 1.1 and 1.7 too low (MgO), and seven faces' affinities 0.3 and 0.4 eV off on average, and up to 0.9 and 1.2; the surface energy is untested."}, "notes": ["The band edges are the crystal's own, and leave out the face's states in the gap.", "The cut breaks 14.0 Ga–N (1.95 Å) bonds per nm², for the two new faces together.", "The slab is bare and stoichiometric. A learned potential (PET-OMat) chose its cut and starting positions, from which r²SCAN relaxed it, with its middle held. A reconstruction may have been missed.", "The remaining notes are on the crystal's structure and ground state.", "The gap in r²SCAN is typically 20 to 30% too narrow, by our tests."], "values": {"surface_energy_J_per_m2": 2.02, "ionisation_energy_eV": 6.08, "electron_affinity_eV": 3.92, "ionisation_energy_hse06_eV": 6.52, "electron_affinity_hse06_eV": 3.52, "gap_at_face_eV": 2.0, "filled_surface_states_above_valence_top_eV": 0.17, "tensile_surface_stress_averaged_over_directions_N_per_m": -0.5, "outer_atoms_move_out_from_slab_middle_A": {"Ga": -0.2, "N": 0.02}}, "measured": ["Measured on GaN (P63mc): electron affinity 4.1 eV (n-type).", "Measured on GaN (wurtzite, P63mc): electron affinity 4.1 eV (298 K).", "Measured on GaN (P63mc): electron affinity 4 eV.", "Measured on GaN (P63mc): ionisation energy 7.5 eV (p-type; sum of electron affinity and band gap)."], "structure": {"cell": {"a": 4.498}, "sites": [["Ga", "4a", 0, 0, 0], ["N", "4c", 0.25, 0.25, 0.25]], "relaxed_in": "r²SCAN", "starting_structure": "a calculated one from the Open Quantum Materials Database", "slab": {"atoms": 28, "thickness_A": 22.3, "surface_cell": {"a": 3.18, "b": 4.5, "gamma": 90.0}}}, "ground_state": {"method": "r²SCAN", "program": "dft", "energy_above_hull_meV_per_atom": 7, "magnetic_order": "none"}, "notes_on_the_results": {"notes": ["The remaining notes are on the crystal's structure and ground state.", "The crystal lies 7 meV per atom above another structure of this formula, one from the Materials Project in space group P6_3mc."]}, "run_times": {"this_property": ["The learned potential PET-OMat, first guess at the structure, which DFT may not use (2 atoms): 5 s on 4 vCPUs (AMD EPYC).", "The learned potential PET-OMat, screening and relaxations of candidate slabs, 5 runs (at most 128 atoms): from 23 s to 88 s (both of those: 1 face) on 16 vCPUs, summing to 4.5 min.", "r²SCAN relaxation in a fixed cell, 2 runs (24 k-points, cell with vacuum, 4 steps): 28 s (20 atoms) and 68 s (28 atoms) on 16 vCPUs (Intel Xeon).", "r²SCAN single point, 12 runs: from 4 s (2 atoms, 504 k-points) to 75 s (16 atoms, 289 k-points, cell with vacuum) on 4 vCPUs, summing to 4.4 min.", "r²SCAN single point, 12 runs: from 14 s (4 atoms, 4,320 k-points) to 8.7 min (84 atoms, 63 k-points, cell with vacuum) on 16 vCPUs, summing to 25 min.", "r²SCAN single point with band energies (28 atoms, 35 k-points, bands at 44 k-points, cell with vacuum): 38 s on 16 vCPUs (AMD EPYC).", "r²SCAN single point with band energies (2 atoms, 7×7×7 k-mesh, bands at 1 k-point): 2 s on 4 vCPUs (AMD EPYC).", "HSE06 single point, 2 runs: 2 s (2 atoms, 7×7×7 k-mesh) and 61 s (20 atoms, 12 k-points, cell with vacuum) on 16 vCPUs (AMD EPYC).", "Together these used 9.0 vCPU-hours.", "These runs were for 6 cuts of its faces together."]}}